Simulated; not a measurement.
{"formula": "V4MnIr5", "space_group": "P4/mmm", "property": "Bader charges", "method": {"name": "r²SCAN, with Bader's analysis of the density", "program": "our DFT code", "known_error": "In our tests on over 100 crystals, our DFT code's and VASP's mean charges of an element differed by 0.01 e in the median, and by about 0.3 e at most, in perchlorates, where our DFT code's match a calculation with all the electrons."}, "notes": ["Sites are numbered by element in the order of the structure's list, and are given only where an element's atoms differ by 0.05 e or more.", "A Bader charge is not an oxidation state: in a salt it's usually smaller, and in an alloy it also counts how the atoms share the space.", "Our own script averages the atoms' charges, and gives any maximum of the density on a bond between two like atoms of a non-metal or metalloid to those atoms.", "Electrons between the atoms, as in an electride, count as an atom's unless the density has a maximum there.", "The values leave out spin–orbit coupling.", "The remaining notes are on the crystal's structure and ground state.", "r²SCAN can give a metal moments that are too large, or that the real one lacks, and can choose the wrong order."], "values": {"mean_charges_e": {"V": 1.2, "Mn": 0.84, "Ir": -1.13}, "charges_of_unlike_sites_e": {"Ir1": -1.19, "Ir2": -1.05, "Ir3": -1.18}, "mean_basin_volumes_Å3": {"V": 9.0, "Mn": 10.1, "Ir": 18.2}}, "structure": {"cell": {"a": 2.754, "c": 18.062}, "sites": [["V", "2g", 0, 0, 0.1995], ["V", "2g", 0, 0, 0.3999], ["Mn", "1a", 0, 0, 0], ["Ir", "1d", 0.5, 0.5, 0.5], ["Ir", "2h", 0.5, 0.5, 0.1034], ["Ir", "2h", 0.5, 0.5, 0.3001]], "relaxed_in": "r²SCAN", "starting_structure": "a calculated one from the Alexandria database"}, "ground_state": {"method": "r²SCAN", "program": "our DFT code", "energy_above_hull_meV_per_atom": 40, "magnetic_order": "antiferromagnetic"}, "run_times": {"this_property": ["Our DFT code, r²SCAN single point with Bader charges (20 atoms, 400 k-points, spin-polarised): 40 s on 16 vCPUs (AMD EPYC)."]}}